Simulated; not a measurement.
{"material": "amorphous Hf₀.₉Mg₀.₁O₁.₉ on Ge", "family": "amorphous insulators on silicon, germanium and other cubic channels", "design": {"channel": "Ge", "host": "Hf", "guest": "Mg", "share": 0.1, "nitrogen": 0}, "what": "one cell of amorphous Hf₀.₉Mg₀.₁O₁.₉", "formula": "Hf32Mg4O68", "method": "Quenched from the melt with the learned potential PET-MAD, which also gave the vibrations, and relaxed with its cell in r²SCAN (our DFT code). The gap with vibrations is from one snapshot, so its difference from the gap at rest is noisy. A gap is at Γ. It passes over one filled level for every 20 anions, and up to as many empty ones that are spread over fewer than ten atoms. The optical permittivity is from r²SCAN in VASP.", "check_against_measurements": {"summary": "This method failed its check, against internal photoemission from one group on 12 channels and photoemission from seven groups on silicon. Between channels, a change in the insulator's conduction edge over the channel's valence edge was 0.68 eV off (root mean square), where 0.5 was allowed and predicting no change gives 0.70. A change of insulator was 0.69 eV off for electrons, against 0.64, and 0.87 for holes, against 0.92. Without silica, both were about twice as far off as predicting no change. Against internal photoemission, the conduction edges of insulators other than silica lay 0.5 eV too low on silicon, on average, and 0.5 eV too high on germanium. Barriers for holes were 0.7 eV too high on average, and Al₂O₃'s and HfO₂'s on silicon 0.9 to 2.3 eV too high. Nine of the alloy channels weren't compared, SiGe among them. The channel's gap, which the barrier for electrons subtracts, is unchecked, as are the density, the permittivity and the bonds.", "properties": {}}, "caveats": ["By our own rule, a cell is partly crystallised if its cations' strongest Bragg peak is over half a perfect crystal's. Glassy ones have 0.15 to 0.4 of it, and some lie between.", "The hybrid's gaps of these glasses can miss those of real films by about 2 eV either way. Silica's is 9.9 eV against a measured 8.9 (Afanas'ev and Stesmans, 2000)."], "quench_ps": 13.8, "partly_crystallised": false, "density_g_cm3": 8.368, "optical_permittivity_zz": 3.927, "gap_ev": {"r2scan": 4.786, "hse06": 5.862, "dielectric_dependent_pbe0": 6.663, "dielectric_dependent_pbe0_with_vibrations": 6.175}, "cations": {"Hf": {"anions_around": 6.469, "median_bond_angstrom": 2.105}, "Mg": {"anions_around": 4.75, "median_bond_angstrom": 2.038}}, "largest_force_left_ev_angstrom": 0.122, "structure_from_learned_potential": {"lattice_angstrom": [[10.969, 0.0, 0.0], [0.0, 10.969, 0.0], [0.0, 0.0, 10.969]], "sites_fractional": [["Hf", 0.716, 0.8224, 0.0424], ["Hf", 0.14, 0.0584, 0.4662], ["O", 0.2904, 0.0034, 0.7201], ["O", 0.1634, 0.8431, 0.0588], ["O", 0.2472, 0.0548, 0.9518], ["O", 0.049, 0.6162, 0.051], ["O", 0.8462, 0.1637, 0.1474], ["Hf", 0.7263, 0.6273, 0.2713], ["O", 0.8118, 0.2509, 0.3563], ["Mg", 0.3392, 0.4052, 0.9846], ["Hf", 0.4977, 0.8605, 0.2518], ["O", 0.2079, 0.5454, 0.3429], ["Mg", 0.8677, 0.4215, 0.7086], ["Hf", 0.3964, 0.9337, 0.5439], ["Hf", 0.2643, 0.6859, 0.456], ["Hf", 0.6373, 0.9764, 0.8032], ["O", 0.2241, 0.4608, 0.853], ["O", 0.5387, 0.4314, 0.2351], ["O", 0.5795, 0.6892, 0.1868], ["O", 0.7589, 0.4874, 0.8585], ["O", 0.7475, 0.0902, 0.735], ["Hf", 0.383, 0.15, 0.7993], ["Hf", 0.9396, 0.5931, 0.491], ["O", 0.7432, 0.844, 0.853], ["Hf", 0.431, 0.1733, 0.3586], ["O", 0.8535, 0.7121, 0.3765], ["O", 0.6373, 0.6737, 0.9445], ["Hf", 0.7329, 0.6694, 0.7753], ["O", 0.5254, 0.027, 0.6544], ["O", 0.7072, 0.0315, 0.9851], ["O", 0.6873, 0.9211, 0.2183], ["O", 0.2086, 0.8726, 0.5309], ["O", 0.36, 0.2563, 0.2119], ["O", 0.7824, 0.4548, 0.2044], ["Hf", 0.2276, 0.1453, 0.1287], ["O", 0.6269, 0.7663, 0.3964], ["Hf", 0.0515, 0.9093, 0.2155], ["Hf", 0.5587, 0.6493, 0.5281], ["O", 0.0257, 0.9194, 0.8331], ["O", 0.4192, 0.2428, 0.9589], ["O", 0.7239, 0.3296, 0.6702], ["O", 0.4985, 0.0025, 0.389], ["Hf", 0.1265, 0.068, 0.7917], ["Hf", 0.9287, 0.3263, 0.224], ["O", 0.3939, 0.025, 0.1485], ["O", 0.6775, 0.7852, 0.6255], ["O", 0.1277, 0.7714, 0.3003], ["Hf", 0.0913, 0.3321, 0.9063], ["O", 0.3603, 0.7694, 0.1478], ["O", 0.9918, 0.4632, 0.8277], ["O", 0.3359, 0.5337, 0.1165], ["O", 0.9887, 0.174, 0.8722], ["O", 0.9099, 0.889, 0.0565], ["Hf", 0.0704, 0.8348, 0.6539], ["O", 0.3764, 0.8173, 0.3867], ["Hf", 0.0358, 0.7707, 0.9466], ["Hf", 0.5591, 0.1551, 0.0448], ["O", 0.8361, 0.5818, 0.6362], ["O", 0.8125, 0.6745, 0.1154], ["O", 0.379, 0.7447, 0.9002], ["Hf", 0.6648, 0.3627, 0.3374], ["O", 0.0988, 0.2839, 0.2642], ["O", 0.4284, 0.5811, 0.4158], ["Hf", 0.8991, 0.072, 0.0004], ["O", 0.3137, 0.0995, 0.4882], ["O", 0.5338, 0.8594, 0.0475], ["O", 0.957, 0.3705, 0.0456], ["O", 0.0797, 0.2174, 0.5002], ["O", 0.0429, 0.4464, 0.5877], ["Hf", 0.4727, 0.6511, 0.0316], ["Hf", 0.7736, 0.8579, 0.4803], ["Hf", 0.3484, 0.8995, 0.0056], ["O", 0.1236, 0.7131, 0.7893], ["O", 0.9661, 0.4593, 0.3642], ["O", 0.6026, 0.1773, 0.2299], ["O", 0.653, 0.2791, 0.9586], ["O", 0.7295, 0.0401, 0.4779], ["O", 0.5624, 0.2591, 0.4558], ["O", 0.6835, 0.5221, 0.428], ["O", 0.2912, 0.5773, 0.6248], ["O", 0.5789, 0.5706, 0.698], ["O", 0.3128, 0.3341, 0.4186], ["Hf", 0.65, 0.178, 0.6077], ["Hf", 0.1291, 0.3709, 0.4275], ["Hf", 0.1401, 0.5432, 0.7167], ["Mg", 0.4086, 0.633, 0.7573], ["O", 0.211, 0.2322, 0.7856], ["O", 0.4863, 0.0306, 0.9016], ["O", 0.8903, 0.6782, 0.8799], ["O", 0.9097, 0.8167, 0.588], ["O", 0.0554, 0.0202, 0.6279], ["O", 0.4306, 0.7614, 0.609], ["Hf", 0.3676, 0.4536, 0.2854], ["Hf", 0.8841, 0.5362, 0.0016], ["O", 0.0557, 0.0706, 0.0954], ["O", 0.1986, 0.3029, 0.0438], ["Hf", 0.7615, 0.0757, 0.2941], ["O", 0.5104, 0.2565, 0.7205], ["Hf", 0.6043, 0.391, 0.8239], ["Mg", 0.1966, 0.6642, 0.1664], ["O", 0.0922, 0.672, 0.5503], ["O", 0.9162, 0.9675, 0.3332], ["O", 0.4739, 0.4997, 0.906], ["O", 0.173, 0.0322, 0.2858]]}, "structure_after_r2scan": {"lattice_angstrom": [[11.662, -0.078, 0.36], [-0.078, 10.768, -0.185], [0.36, -0.185, 10.914]], "sites_fractional": [["Hf", 0.7285, 0.8087, 0.0321], ["Hf", 0.1838, 0.0538, 0.4541], ["O", 0.3234, 0.0037, 0.7397], ["O", 0.1121, 0.7934, 0.0885], ["O", 0.2557, 0.0405, 0.9819], ["O", 0.006, 0.5636, 0.9945], ["O", 0.8397, 0.1448, 0.1532], ["Hf", 0.7069, 0.6374, 0.2871], ["O", 0.7791, 0.2575, 0.357], ["Mg", 0.3405, 0.3969, 0.9739], ["Hf", 0.5078, 0.8593, 0.2522], ["O", 0.2517, 0.6352, 0.3384], ["Mg", 0.8834, 0.4185, 0.6766], ["Hf", 0.4079, 0.9492, 0.5708], ["Hf", 0.2947, 0.7016, 0.5009], ["Hf", 0.6528, 0.9722, 0.7831], ["O", 0.2115, 0.4952, 0.8604], ["O", 0.4733, 0.349, 0.2727], ["O", 0.5457, 0.6585, 0.2139], ["O", 0.7862, 0.4869, 0.8287], ["O", 0.7521, 0.0944, 0.7149], ["Hf", 0.4151, 0.1589, 0.8032], ["Hf", 0.9785, 0.6183, 0.4465], ["O", 0.7178, 0.8256, 0.8496], ["Hf", 0.441, 0.1566, 0.3131], ["O", 0.8258, 0.6921, 0.4086], ["O", 0.6579, 0.6187, 0.9815], ["Hf", 0.7655, 0.6661, 0.7516], ["O", 0.5373, 0.0405, 0.6565], ["O", 0.7264, 0.0442, 0.9605], ["O", 0.683, 0.9074, 0.1939], ["O", 0.2323, 0.8806, 0.5549], ["O", 0.2687, 0.1417, 0.271], ["O", 0.7457, 0.4551, 0.2], ["Hf", 0.1765, 0.1572, 0.1257], ["O", 0.6291, 0.7787, 0.4037], ["Hf", 0.0008, 0.8842, 0.2233], ["Hf", 0.567, 0.6651, 0.5441], ["O", 0.0434, 0.9273, 0.8463], ["O", 0.4376, 0.2397, 0.9703], ["O", 0.734, 0.3435, 0.6466], ["O", 0.546, 0.0167, 0.3569], ["Hf", 0.1624, 0.0825, 0.8137], ["Hf", 0.8893, 0.324, 0.218], ["O", 0.4575, 0.0365, 0.147], ["O", 0.6876, 0.8042, 0.6319], ["O", 0.0353, 0.7247, 0.3089], ["Hf", 0.0753, 0.3917, 0.9383], ["O", 0.3566, 0.8119, 0.1575], ["O", 0.0202, 0.4045, 0.7702], ["O", 0.3703, 0.5259, 0.1094], ["O", 0.0367, 0.1818, 0.9183], ["O", 0.8974, 0.8859, 0.0465], ["Hf", 0.0742, 0.8546, 0.6598], ["O", 0.3959, 0.8412, 0.4037], ["Hf", 0.0206, 0.755, 0.9483], ["Hf", 0.5886, 0.1633, 0.0263], ["O", 0.8864, 0.603, 0.629], ["O", 0.8087, 0.6804, 0.1386], ["O", 0.384, 0.7452, 0.9143], ["Hf", 0.6344, 0.3563, 0.3348], ["O", 0.0493, 0.2617, 0.23], ["O", 0.4373, 0.5882, 0.4486], ["Hf", 0.911, 0.0684, 0.0007], ["O", 0.3508, 0.0985, 0.479], ["O", 0.5488, 0.8282, 0.0424], ["O", 0.9104, 0.3643, 0.0387], ["O", 0.0852, 0.1962, 0.471], ["O", 0.0551, 0.4607, 0.5378], ["Hf", 0.4866, 0.6436, 0.0254], ["Hf", 0.7905, 0.8672, 0.4866], ["Hf", 0.3873, 0.9147, 0.0076], ["O", 0.0978, 0.7093, 0.7826], ["O", 0.9603, 0.4608, 0.334], ["O", 0.6177, 0.1922, 0.2055], ["O", 0.6571, 0.3148, 0.9525], ["O", 0.7282, 0.0436, 0.4797], ["O", 0.559, 0.2393, 0.454], ["O", 0.6475, 0.5214, 0.4233], ["O", 0.2872, 0.5763, 0.6417], ["O", 0.6195, 0.5781, 0.6956], ["O", 0.2594, 0.3895, 0.3549], ["Hf", 0.659, 0.1879, 0.5934], ["Hf", 0.1003, 0.3505, 0.3891], ["Hf", 0.1249, 0.5418, 0.6941], ["Mg", 0.3496, 0.6038, 0.802], ["O", 0.2622, 0.2347, 0.8], ["O", 0.5111, 0.0264, 0.898], ["O", 0.8622, 0.6925, 0.9056], ["O", 0.9304, 0.8586, 0.5788], ["O", 0.11, 0.0426, 0.6447], ["O", 0.4375, 0.7697, 0.6215], ["Hf", 0.3758, 0.5067, 0.2914], ["Hf", 0.8252, 0.528, 0.0096], ["O", 0.0418, 0.0406, 0.1167], ["O", 0.198, 0.3194, 0.0443], ["Hf", 0.724, 0.065, 0.2951], ["O", 0.5319, 0.2735, 0.7216], ["Hf", 0.6202, 0.4129, 0.8063], ["Mg", 0.2048, 0.752, 0.2254], ["O", 0.1113, 0.6874, 0.5533], ["O", 0.8606, 0.9405, 0.3222], ["O", 0.4679, 0.5012, 0.8813], ["O", 0.1286, 0.9436, 0.3231]]}, "run_times": ["r²SCAN and HSE06 on the channel's crystal in our DFT code (8 atoms): 44 s on 16 vCPUs (Intel Xeon).", "melt, quench and vibrations of the glass with PET-MAD, 6 runs (104 atoms): 1,799 to 2,653 s each on 4 vCPUs (AMD EPYC).", "r²SCAN relaxation of the glass in our DFT code, 6 runs (104 atoms): 200 to 712 s each on 16 vCPUs (AMD EPYC).", "levels of the glass in our DFT code, once with HSE06 and twice with dielectric-dependent PBE0, 6 runs (104 atoms): 451 to 629 s each on 16 vCPUs (AMD EPYC).", "melt and quench of the insulator on the channel with PET-MAD, 10 runs (226 atoms): 525 to 1,452 s each on 16 vCPUs (AMD EPYC, Intel Xeon).", "r²SCAN relaxation of the stack in our DFT code, 10 runs (226 atoms): 323 to 952 s each on 16 vCPUs (Intel Xeon)."]}